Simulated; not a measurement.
{"molecule": "CMe4", "what": "How neopentane ionises, takes up an electron and breaks into ions, in the gas", "formula": "C5H12", "smiles": "CC(C)(C)C", "about": "Each species is calculated as one molecule in vacuum, in its lowest form found. Molecules are chosen to fill series, and some have never been made.", "series": ["The ions of alkanes, in the gas", "Ions by the loss of CH3 from alkanes, in the gas", "Ions by the loss of H from alkanes, in the gas"], "method": {"program": "PySCF 2.15.1, with density fitting. Our own code converges most of its orbitals, by direct minimisation, moves the atoms, and does some of its sums in a faster order.", "structures": "Relaxed in ωB97X-D3(BJ) and def2-TZVP (def2-SVP on C and H past 12 atoms), with core potentials beyond Kr, and with diffuse s and p functions for an anion. Differences of its forces gave the harmonic vibrations. Hirshfeld's charges and spins rest on spherical, spin-restricted Hartree–Fock atoms in their ground configurations, with fractional fillings.", "search": "A neutral's shapes, conformers and spins were searched with the learned potential OrbMol-v2, and then with DFT. Each ion was relaxed in its likely spins, first in def2-SVP, from the neutral's structure, from forms that the potential proposed and, with up to 8 atoms, from stretched and bent ones. It's the lowest form that any start reached, even if its bonds changed. Other isomers weren't searched for, and may lie lower.", "energies": "Differences of single points on those structures, with all electrons and scalar relativity (X2C), in x2c-TZVPPall with diffuse s, p and d functions (on H, x2c-TZVPall with a diffuse s). Each electronic state is the lowest found in ωB97X-D3(BJ), and the other methods start from it. Open shells are unrestricted, and so is a singlet where that was found to lower it. The main method is ωB97M-V, whose VV10 term is added after convergence, and B2GP-PLYP is a double hybrid. Each species has the spin that is lowest in ωB97M-V, unless all three other functionals put another lower. PBE0, and r²SCAN more so, tend to spread a hole or an extra electron too widely, which makes such ions too stable. An anion counts only if it holds its electron, in ωB97M-V and at its own structure, since the energy of one that doesn't depends on the basis.", "CCSD(T)": "On BHandHLYP's determinant of the same state, in x2c-QZVPPall with diffuse s to f functions (on H, x2c-TZVPPall with diffuse s and p). The empty orbitals are cut to the natural ones with fillings over about 10⁻⁴, and MP2 adds the rest. The valence is correlated, with the outer core of groups 1 to 12 and the filled d shell of groups 13 and 14. It isn't extrapolated to a complete basis.", "shared_terms": "Every method's value includes the same spin–orbit shift, from two-component X2C with Boettger's screening, in a split-valence basis, with 30% exact and 70% non-collinear Slater exchange, whose spin part is scaled where a transition metal's spin would otherwise change. In tests that scaling itself lowered a state by up to 0.14 eV (2% of an ionisation energy), and which states had it isn't recorded. The shift can also miss much of a degenerate level's lowering, which matters most in small radicals of heavy metals. Adiabatic values and thresholds are for 0 K, with the same unscaled zero-point energies. Vertical ones have none. An affinity is positive where the anion lies below the neutral.", "neutrals_whose_search_was_refined_in_PBE0-D3(BJ)_in_dft": ["CMe4", "tBu", "CH3", "CH2tBu"]}, "checks_against_measurements": ["On 58 measured vertical ionisation energies of main-group molecules (all closed-shell, and mostly halides, hydrides and organics), ωB97M-V is off by a mean of 0.14 eV (1.3%), which passes the limit of 3% that was set beforehand, as do its trends. Its mean signed error is -0.7%, and its largest is 0.64 eV. Its differences between related molecules are 8% off, and 123 of the 123 that are clearly not zero have the right sign. The other methods' mean errors are PBE0-D3(BJ) 2.6% on 58, r²SCAN-D4 3.9% on 58, B2GP-PLYP-D3(BJ) 1.5% on 58, CCSD(T) 0.8% on 57.", "On 34 measured adiabatic ionisation energies of main-group molecules (mostly small hydrides, halides and alkyls, and none of Ga, In, Sn or Zn), ωB97M-V is off by a mean of 0.16 eV (1.6%), which passes the limit of 3% that was set beforehand, as do its trends. Its mean signed error is -1.5%, and its largest is 0.49 eV. Its differences between related molecules are 6% off, and 62 of the 63 that are clearly not zero have the right sign. The other methods' mean errors are PBE0-D3(BJ) 2.0% on 52, r²SCAN-D4 2.6% on 52, B2GP-PLYP-D3(BJ) 1.4% on 52, CCSD(T) 0.7% on 52. Cases that ωB97M-V was probably fitted to don't count for it.", "On 16 measured thresholds of dissociative ionisation (of halomethanes, three hydrides and three carbonyls), ωB97M-V is off by a mean of 0.25 eV (2.1%), which passes the limit of 3% that was set beforehand, as do its trends. Its mean signed error is -2.1%, and its largest is 0.86 eV. Its differences between related molecules are 8% off, and 20 of the 21 that are clearly not zero have the right sign. The other methods' mean errors are PBE0-D3(BJ) 0.8% on 16, r²SCAN-D4 2.1% on 16, B2GP-PLYP-D3(BJ) 4.0% on 16, CCSD(T) 1.0% on 14.", "Vertical affinities and the other thresholds have no check of their own."], "check_of_the_search": "120 of these molecules, of up to 25 atoms, were drawn at random and calculated again from other starts, with twice the search. Of 63 main-group ones, 59 kept their ionisation energies and adiabatic affinity within 0.05 eV (about 0.5% of an ionisation energy), and in 1 a value changed by over 0.2 eV or only one search found the ion. Of 57 with a transition metal, 54 kept their ionisation energies and adiabatic affinity within 0.05 eV (about 0.5% of an ionisation energy), and in none a value changed by over 0.2 eV or only one search found the ion.", "check_in_a_second_code": "Psi4 1.11 repeated ωB97M-V's single points for 56 small molecules drawn at random, from its own first guess and with no search for the electronic state. Of 99 adiabatic ionisation energies and affinities, 88 agree within 0.02 eV (about 0.2% of an ionisation energy, or 1% of an affinity), and 9 differ by over 0.1 eV. In 8 of those Psi4's total energies are the higher, as they would be if it stopped in a higher state. The median difference is 0.3 meV. ", "ionisation": {"vertical_ionisation_energy": {"eV": {"ωB97M-V": 11.09, "PBE0-D3(BJ)": 10.88, "r²SCAN-D4": 10.67, "B2GP-PLYP-D3(BJ)": 11.18, "CCSD(T)": 11.41}, "agreement": "They agree on its sign, and span 0.74 eV (7% of ωB97M-V's).", "of_which_eV": {"spin–orbit": 0.0}}, "adiabatic_ionisation_energy": {"eV": {"ωB97M-V": 9.92, "PBE0-D3(BJ)": 9.8, "r²SCAN-D4": 9.6, "B2GP-PLYP-D3(BJ)": 9.93, "CCSD(T)": 10.12}, "agreement": "They agree on its sign, and span 0.52 eV (5% of ωB97M-V's).", "of_which_eV": {"zero-point": -0.14, "spin–orbit": 0.0}}, "the_ion's_relaxation_from_the_neutral's_structure_in_ωB97M-V_eV": -1.03, "the_orbital_that_is_emptied_in_ωB97M-V": {"percent_on": {"C 2p": 75, "H 1s": 22}, "rms_radius_Å": 1.8, "without_that_electron_it_is_a": "doublet"}}, "attachment": {"notes": ["At the neutral's structure, CMe4⁻ isn't bound in these calculations, so no vertical affinity is given.", "No form of CMe4⁻ was found that holds its electron and lies less than 1 eV above CMe4, in ωB97X-D3(BJ) and without zero-point energy."]}, "breaking": {"a_threshold_is": "The least energy that an electron has to bring, for two parts at rest in their lowest forms. An ion can appear later than that, since no barrier or rate of breaking is calculated, and attachment happens only at the molecule's resonances, which aren't calculated either. A negative threshold means that the step gives out energy. To break a bond into neutrals or an ion pair, an electron usually has to excite the molecule first, which can take several eV more than the energy given. Only the breaks that are listed were calculated, and another, such as one within a ligand or the loss of H2 or HX, may need less.", "breaks": [{"parts": [{"species": "tBu", "name": "tert-butyl radical", "spins": {"tBu": "doublet", "tBu⁺": "singlet", "tBu⁻": "singlet"}, "in_ωB97M-V_eV": {"adiabatic ionisation energy": 6.61, "adiabatic electron affinity": -0.14}}, {"species": "CH3", "name": "methyl radical", "spins": {"CH3": "doublet", "CH3⁺": "singlet", "CH3⁻": "singlet"}, "in_ωB97M-V_eV": {"adiabatic ionisation energy": 9.74, "adiabatic electron affinity": 0.05}}], "thresholds": [{"bond dissociation energy at 0 K": "CMe4 → tBu + CH3", "eV": {"ωB97M-V": 3.66, "PBE0-D3(BJ)": 3.47, "r²SCAN-D4": 3.22, "B2GP-PLYP-D3(BJ)": 3.56, "CCSD(T)": 3.71}, "agreement": "They agree on its sign, and span 0.49 eV (13% of ωB97M-V's).", "of_which_eV": {"zero-point": -0.36, "spin–orbit": 0.0}}, {"dissociative ionisation": "e⁻ + CMe4 → tBu⁺ + CH3 + 2 e⁻", "eV": {"ωB97M-V": 10.28, "PBE0-D3(BJ)": 10.22, "r²SCAN-D4": 9.99, "B2GP-PLYP-D3(BJ)": 10.27, "CCSD(T)": 10.51}, "agreement": "They agree on its sign, and span 0.52 eV (5% of ωB97M-V's).", "of_which_eV": {"zero-point": -0.35, "spin–orbit": 0.0}, "dissociation_energy_of_CMe4⁺_into_these_in_ωB97M-V_eV": 0.35}, {"dissociative ionisation": "e⁻ + CMe4 → tBu + CH3⁺ + 2 e⁻", "eV": {"ωB97M-V": 13.4, "PBE0-D3(BJ)": 13.46, "r²SCAN-D4": 13.37, "B2GP-PLYP-D3(BJ)": 13.33, "CCSD(T)": 13.51}, "agreement": "They agree on its sign, and span 0.18 eV (1% of ωB97M-V's).", "of_which_eV": {"zero-point": -0.32, "spin–orbit": 0.0}, "dissociation_energy_of_CMe4⁺_into_these_in_ωB97M-V_eV": 3.47}, {"dissociative attachment": "e⁻ + CMe4 → tBu⁻ + CH3", "eV": {"ωB97M-V": 3.8, "PBE0-D3(BJ)": 3.71, "r²SCAN-D4": 3.45, "B2GP-PLYP-D3(BJ)": 3.7, "CCSD(T)": 3.72}, "agreement": "They agree on its sign, and span 0.35 eV (9% of ωB97M-V's).", "of_which_eV": {"zero-point": -0.43, "spin–orbit": 0.0}}, {"dissociative attachment": "e⁻ + CMe4 → tBu + CH3⁻", "eV": {"ωB97M-V": 3.61, "PBE0-D3(BJ)": 3.54, "r²SCAN-D4": 3.35, "B2GP-PLYP-D3(BJ)": 3.6, "CCSD(T)": 3.65}, "agreement": "They agree on its sign, and span 0.30 eV (8% of ωB97M-V's).", "of_which_eV": {"zero-point": -0.39, "spin–orbit": 0.0}}, {"ion pair": "e⁻ + CMe4 → tBu⁺ + CH3⁻ + e⁻", "eV": {"ωB97M-V": 10.22, "PBE0-D3(BJ)": 10.29, "r²SCAN-D4": 10.12, "B2GP-PLYP-D3(BJ)": 10.32, "CCSD(T)": 10.46}, "agreement": "They agree on its sign, and span 0.34 eV (3% of ωB97M-V's).", "of_which_eV": {"zero-point": -0.38, "spin–orbit": 0.0}}]}, {"parts": [{"species": "CH2tBu", "name": "neopentyl radical", "spins": {"CH2tBu": "doublet", "CH2tBu⁺": "singlet", "CH2tBu⁻": "singlet"}, "in_ωB97M-V_eV": {"adiabatic ionisation energy, to CH2tBu⁺ (rearranged)": 6.37, "adiabatic electron affinity": 0.12}, "notes": ["CH2tBu⁺ has 1 stretched or broken C–C bond (2.40 Å) and 1 new C–C contact at a bonding distance (1.57 Å)."]}, {"species": "H", "name": "hydrogen atom", "spins": {"H": "doublet", "H⁺": "singlet", "H⁻": "singlet"}, "in_ωB97M-V_eV": {"adiabatic ionisation energy": 13.45, "adiabatic electron affinity": 0.76}}], "thresholds": [{"bond dissociation energy at 0 K": "CMe4 → CH2tBu + H", "eV": {"ωB97M-V": 4.35, "PBE0-D3(BJ)": 4.19, "r²SCAN-D4": 4.12, "B2GP-PLYP-D3(BJ)": 4.26, "CCSD(T)": 4.35}, "agreement": "They agree on its sign, and span 0.23 eV (5% of ωB97M-V's).", "of_which_eV": {"zero-point": -0.41, "spin–orbit": 0.0}}, {"dissociative ionisation": "e⁻ + CMe4 → CH2tBu⁺ (rearranged) + H + 2 e⁻", "eV": {"ωB97M-V": 10.71, "PBE0-D3(BJ)": 10.61, "r²SCAN-D4": 10.59, "B2GP-PLYP-D3(BJ)": 10.71, "CCSD(T)": 10.95}, "agreement": "They agree on its sign, and span 0.36 eV (3% of ωB97M-V's).", "of_which_eV": {"zero-point": -0.36, "spin–orbit": 0.0}, "dissociation_energy_of_CMe4⁺_into_these_in_ωB97M-V_eV": 0.79}, {"dissociative ionisation": "e⁻ + CMe4 → CH2tBu + H⁺ + 2 e⁻", "eV": {"ωB97M-V": 17.8, "PBE0-D3(BJ)": 17.83, "r²SCAN-D4": 17.73, "B2GP-PLYP-D3(BJ)": 17.83, "CCSD(T)": 17.95}, "agreement": "They agree on its sign, and span 0.22 eV (1% of ωB97M-V's).", "of_which_eV": {"zero-point": -0.41, "spin–orbit": 0.0}, "dissociation_energy_of_CMe4⁺_into_these_in_ωB97M-V_eV": 7.88}, {"dissociative attachment": "e⁻ + CMe4 → CH2tBu⁻ + H", "eV": {"ωB97M-V": 4.23, "PBE0-D3(BJ)": 4.23, "r²SCAN-D4": 4.17, "B2GP-PLYP-D3(BJ)": 4.23, "CCSD(T)": 4.2}, "agreement": "They agree on its sign, and span 0.06 eV (1% of ωB97M-V's).", "of_which_eV": {"zero-point": -0.45, "spin–orbit": 0.0}}, {"dissociative attachment": "e⁻ + CMe4 → CH2tBu + H⁻", "eV": {"ωB97M-V": 3.59, "PBE0-D3(BJ)": 3.61, "r²SCAN-D4": 3.44, "B2GP-PLYP-D3(BJ)": 3.75, "CCSD(T)": 3.63}, "agreement": "They agree on its sign, and span 0.31 eV (9% of ωB97M-V's).", "of_which_eV": {"zero-point": -0.41, "spin–orbit": 0.0}}, {"ion pair": "e⁻ + CMe4 → CH2tBu⁺ (rearranged) + H⁻ + e⁻", "eV": {"ωB97M-V": 9.95, "PBE0-D3(BJ)": 10.03, "r²SCAN-D4": 9.92, "B2GP-PLYP-D3(BJ)": 10.2, "CCSD(T)": 10.23}, "agreement": "They agree on its sign, and span 0.31 eV (3% of ωB97M-V's).", "of_which_eV": {"zero-point": -0.36, "spin–orbit": 0.0}}]}], "notes": ["In ωB97M-V the lowest dissociative ionisation here is e⁻ + CMe4 → tBu⁺ + CH3 + 2 e⁻, at 10.28 eV. It's the lowest in the other methods too.", "In ωB97M-V the lowest dissociative attachment here is e⁻ + CMe4 → CH2tBu + H⁻, at 3.59 eV. Another is lower in PBE0-D3(BJ), r²SCAN-D4 and B2GP-PLYP-D3(BJ)."]}, "structures": [{"species": "CMe4", "spin": "singlet", "in_ωB97X-D3(BJ)": {"parts": [{"part": "CH3", "count": 1, "distances_Å": {"C–H": [1.103, 1.103, 1.103]}, "Hirshfeld_charge_e": 0.0}, {"part": "C", "count": 1, "distances_Å": {"C–C": 1.536}, "Hirshfeld_charge_e": -0.01}, {"part": "CH3", "count": 3, "distances_Å": {"C–C": 1.536, "C–H": [1.103, 1.103, 1.103]}, "Hirshfeld_charge_e": 0.0}], "zero_point_energy_eV": 4.362, "atoms_Å": "C 0.000 0.000 0.000; C -1.239 -0.889 0.186; C -1.607 -1.540 -1.154; C -2.414 -0.032 0.680; C -0.933 -1.982 1.220; H -0.191 0.796 -0.739; H 0.862 -0.590 -0.354; H 0.288 0.482 0.949; H -2.496 -2.186 -1.050; H -0.780 -2.163 -1.533; H -1.832 -0.777 -1.918; H -2.176 0.450 1.643; H -3.319 -0.645 0.823; H -2.656 0.763 -0.045; H -0.091 -2.614 0.892; H -0.664 -1.542 2.195; H -1.807 -2.637 1.375"}}, {"species": "CMe4⁺", "spin": "doublet", "⟨S²⟩_in_ωB97M-V": 0.75, "starts_relaxed": {"by the learned potential": 30, "by DFT": 2}, "in_ωB97X-D3(BJ)": {"parts": [{"part": "CH3", "count": 1, "distances_Å": {"C–H": [1.099, 1.099, 1.109]}, "Hirshfeld_charge_e": 0.17, "Hirshfeld_spin": 0.09}, {"part": "C", "count": 1, "distances_Å": {"C–C": 1.497}, "Hirshfeld_charge_e": 0.12, "Hirshfeld_spin": 0.21}, {"part": "CH3", "count": 2, "distances_Å": {"C–C": 1.497, "C–H": [1.099, 1.099, 1.109]}, "Hirshfeld_charge_e": 0.17, "Hirshfeld_spin": 0.09}, {"part": "CH3", "count": 1, "distances_Å": {"C–C": 2.004, "C–H": [1.095, 1.095, 1.095]}, "Hirshfeld_charge_e": 0.36, "Hirshfeld_spin": 0.53}], "zero_point_energy_eV": 4.222, "atoms_Å": "C 0.000 0.000 0.000; C -1.183 -0.899 0.184; C -1.617 -1.708 -0.999; C -2.651 0.464 0.217; C -1.374 -1.509 1.537; H -0.017 0.548 -0.952; H 0.880 -0.674 -0.034; H 0.157 0.687 0.844; H -2.586 -2.204 -0.851; H -0.858 -2.510 -1.101; H -1.607 -1.139 -1.939; H -2.336 1.062 1.078; H -3.520 -0.187 0.355; H -2.516 0.910 -0.774; H -0.591 -2.291 1.620; H -1.204 -0.800 2.359; H -2.343 -2.015 1.650"}}], "run_times": ["ωB97X-D3(BJ) relaxations of a neutral species, with its vibrations, and its single points in four functionals and with spin–orbit coupling, and its ions at that structure, its Hartree–Fock orbitals and its dipole in small fields, in PySCF, 5 runs (1 to 17 atoms): 6 to 777 s each on 4 vCPUs (AMD EPYC).", "CCSD(T) in a quadruple-zeta basis, in PySCF, 11 runs (13 to 17 atoms): 47 to 1,047 s each on 8 vCPUs (AMD EPYC, Intel Xeon).", "search over the ions' shapes, conformers and spins, with the learned potential OrbMol-v2, 4 runs (4 to 17 atoms): 24 to 210 s each on 4 vCPUs (AMD EPYC).", "ωB97X-D3(BJ) relaxations of a cation, with its vibrations, and its single points in four functionals and with spin–orbit coupling, in PySCF, 5 runs (1 to 17 atoms): 4 to 388 s each on 4 vCPUs (AMD EPYC).", "ωB97X-D3(BJ) relaxations of an anion, in PySCF (17 atoms): 44 s on 4 vCPUs (AMD EPYC).", "ωB97X-D3(BJ) relaxations of an anion, with its vibrations, and its single points in four functionals and with spin–orbit coupling, in PySCF, 4 runs (1 to 16 atoms): 4 to 432 s each on 4 vCPUs (AMD EPYC).", "CCSD(T) in a quadruple-zeta basis, in PySCF, 6 runs (1 to 4 atoms): 4 to 14 s each on 4 vCPUs (AMD EPYC)."]}